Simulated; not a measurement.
{"formula": "Zr6PtGa", "space_group": "Pm-3", "property": "magnetic ground state among collinear orders", "method": {"name": "r²SCAN", "program": "dft", "known_error": "On metals with no moment on V to Ni or in an f shell in our tests, it told rightly whether a magnet has a net moment or is an antiferromagnet in 4 of 7, gave moments to 7 of 18 that have no magnetic order, and made weak magnets' moments several times too large. Its competing phases and elements may have used one too. Put on one zero, their energies agreed within 0.13 meV per atom in nine of ten, but about one magnetic run in fifty ended in another state."}, "notes": ["The moments are spins alone, and a site's is that within a sphere whose radius is about 0.4 of its atom's shortest bond.", "The values with spin–orbit coupling rest on a further run, with no atom moved and the spins started along c. All the others leave it out."], "caution": "Some of these results are doubtful; see the notes after them.", "values": {"magnetic_order": "ferromagnetic", "kind_of_order_is_decided_in_this_method": false, "net_moment_μB_per_formula_unit": 0.49, "magnetisation_T": 0.035, "site_moments_μB": {"Zr": 0.04}, "spin_polarisation_at_fermi_level_percent": -3, "with_spin_orbit": {"net_spin_moment_μB_per_formula_unit": 0.77}, "without_it_on_the_same_k_points": {"net_spin_moment_μB_per_formula_unit": 0.79}, "list_of_orders": [{"order": "parallel spins", "energy_meV_per_magnetic_atom": 0}, {"order": "no moments", "energy_meV_per_magnetic_atom": 0.7}]}, "structure": {"cell": {"a": 5.463}, "sites": [["Zr", "6f", 0.246, 0, 0.5], ["Pt", "1a", 0, 0, 0], ["Ga", "1b", 0.5, 0.5, 0.5]], "relaxed_in": "r²SCAN", "starting_structure": "a calculated one from the Alexandria database"}, "ground_state": {"method": "r²SCAN", "program": "dft", "energy_above_hull_meV_per_atom": 42}, "notes_on_the_results": {"notes": ["By their coarse meshes of k-points, the list's energies can be several meV off.", "The polarisation is averaged over about 0.1 eV, and is negative since it favours the minority spin.", "The magnetic order is undecided, since the lowest states are too close to rank with confidence. One of them has no moments, and the values are for another. DFT often gives a metal weak moments that the real one lacks, so this one's may not be real.", "This is the lowest state found from seven collinear starts. The list's distances and energies, per Zr, are from rougher runs with fewer k-points, on the structure relaxed from parallel spins. With the full k-points, and relaxed only where that promised a gain, the best other state lies 0.5 meV per Zr higher.", "Its states at the Fermi level have no value with spin–orbit coupling, since the ground state and the further runs with it and without it don't all have the same net moment, which may or may not be the coupling's doing."]}}